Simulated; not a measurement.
{"formula": "Sc6AlAs2", "space_group": "P-62m", "property": "Bader charges", "method": {"name": "r²SCAN, with Bader's analysis of the density", "program": "our DFT code", "known_error": "In our tests on over 100 crystals, our DFT code's and VASP's mean charges of an element differed by 0.01 e in the median, and by about 0.3 e at most, in perchlorates, where our DFT code's match a calculation with all the electrons."}, "notes": ["A Bader charge is not an oxidation state: in a salt it's usually smaller, and in an alloy it also counts how the atoms share the space.", "Our own script averages the atoms' charges, and gives any maximum of the density on a bond between two like atoms of a non-metal or metalloid to those atoms.", "Electrons between the atoms, as in an electride, count as an atom's unless the density has a maximum there.", "The remaining notes are on the crystal's structure and ground state.", "r²SCAN can give a metal moments that are too large, or that the real one lacks, and can choose the wrong order."], "values": {"mean_charges_e": {"Sc": 1.22, "Al": -2.85, "As": -2.22}, "mean_basin_volumes_Å3": {"Sc": 14.3, "Al": 36.2, "As": 33.6}}, "structure": {"cell": {"a": 7.292, "c": 4.111}, "sites": [["Sc", "3f", 0.4142, 0, 0], ["Sc", "3g", 0.7472, 0, 0.5], ["Al", "1a", 0, 0, 0], ["As", "2d", "1/3", "2/3", 0.5]], "relaxed_in": "r²SCAN", "starting_structure": "a calculated one from the Alexandria database"}, "ground_state": {"method": "r²SCAN", "program": "our DFT code", "energy_above_hull_meV_per_atom": 49, "magnetic_order": "ferromagnetic"}, "run_times": {"this_property": ["Our DFT code, r²SCAN single point with Bader charges, 2 runs (9 atoms, 576 k-points, spin-polarised): 1.9 to 2.7 min each on 4 vCPUs (AMD EPYC)."]}}